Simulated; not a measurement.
{"formula": "C3H6S4", "space_group": "P2_1/c", "property": "effective masses", "method": {"name": "r²SCAN+rVV10 without spin–orbit coupling or phonons, as the bare bands' conductivity masses, averaged over each edge's carriers at 300 K", "program": "The DFT code and BoltzTraP2 26.3.1"}, "notes": ["A carrier's mass is the harmonic mean over directions.", "The distance to the next band is the least at one k-point, among the states within 0.1 eV of the edge.", "Values are capped at 50 mₑ. A heavier mass is only rough, and the interpolation's noise can make it far too light.", "Coordinates of k are in the reciprocal axes of the conventional cell.", "The remaining notes are on the crystal's structure and ground state.", "In a crystal of molecules, the gap in r²SCAN+rVV10 was typically 35 to 45% narrower than by G₀W₀ in our tests."], "caution": "Some of these results are doubtful; see the notes after them.", "values": {"electron_mass_mₑ": 0.77, "electron_masses_by_direction_mₑ": {"along b": 0.26, "at 5° from c": "over 50", "at 5° from the normal to the bc plane": "over 50"}, "electron_density_of_states_mass_mₑ": 5.7, "effective_density_of_conduction_states_at_300_K_per_cm3": 3.4e+20, "conduction_bottom_at": "zone-boundary point k = (0.5, 0.5, 0)", "distance_to_the_next_conduction_band_eV": 0.0, "hole_mass_mₑ": 3.9, "hole_masses_by_direction_mₑ": {"at 9° from the normal to the bc plane": 2.6, "along b": 4.4, "at 9° from c": 6.6}, "hole_density_of_states_mass_mₑ": 5.3, "effective_density_of_valence_states_at_300_K_per_cm3": 3.1e+20, "valence_top_at": "near k = (0.48, 0.31, 0.02)", "distance_to_the_next_valence_band_eV": 0.0}, "structure": {"cell": {"a": 10.93, "b": 5.143, "c": 13.611, "beta": 125.39}, "sites": [["C", "4e", 0.0697, 0.2112, 0.4099], ["C", "4e", 0.2841, 0.0199, 0.6416], ["C", "4e", 0.4167, 0.736, 0.0443], ["H", "4e", -0.0041, 0.1247, 0.8591], ["H", "4e", 0.0042, 0.033, 0.387], ["H", "4e", 0.2251, 0.6634, 0.1018], ["H", "4e", 0.3176, 0.0284, 0.7342], ["H", "4e", 0.4044, 0.5774, 0.5764], ["H", "4e", 0.514, 0.7428, 0.0407], ["S", "4e", 0.1602, 0.2055, 0.0656], ["S", "4e", 0.1889, 0.1694, 0.3569], ["S", "4e", 0.2437, 0.7125, 0.8892], ["S", "4e", 0.4536, 0.0231, 0.6457]], "relaxed_in": "r²SCAN+rVV10", "starting_structure": "a measured one from the Crystallography Open Database"}, "ground_state": {"method": "r²SCAN+rVV10", "program": "dft", "energy_above_hull_meV_per_atom": 104, "magnetic_order": "none"}, "notes_on_the_results": {"notes": ["Electrons, whose edge lies at the zone-boundary point k = (0.5, 0.5, 0): 0.26 mₑ along b, 190 at 5° from c and 550 at 5° from the normal to the bc plane, with a harmonic mean of 0.77. Their density-of-states mass, with all bands and valleys, is 5.74 mₑ. Two bands meet at the edge, to within 5 meV.", "The remaining notes are on the crystal's structure and ground state.", "Its volume ends 6% smaller than in the measured structure from which it began. The calculation leaves out thermal and zero-point expansion."], "on_the_method": {"known_error": "We have no test on crystals of molecules or on bands as narrow as its holes', whose masses depend strongly on the functional, and whose real carriers often hop as small polarons."}}, "run_times": {"this_property": ["r²SCAN+rVV10 single point with band energies, 7 runs (52 atoms, 18 k-points): from 8 s (bands at 1 k-point) to 2.1 min (bands at 320 k-points) on 16 vCPUs (Intel Xeon), summing to 6.5 min.", "BoltzTraP2, band interpolation and Boltzmann transport (52 atoms, 10 bands, 697 irreducible k-points): 12 s on 4 vCPUs (AMD EPYC).", "Together these used 1.7 vCPU-hours."]}}